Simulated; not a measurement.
{"film": "amorphous In–Ga–Zn oxide (In:Ga:Zn = 5:1:3)", "defect": "a doubly ionised oxygen vacancy", "series": "Oxygen vacancies in whole cells of amorphous In–Ga–Zn oxides, from film to film", "method": "Plane-wave PAW DFT in our DFT code, at the one k-point (¼, ¼, ¼) and at the film's own fixed lattice. r²SCAN found the structures, with the middle of a smooth cutoff at 330 eV in the searches and then at 540 eV. HSE06, DD-PBE0 and HISS are single points at those structures, at 510 eV. DD-PBE0 has 1/ε∞ = 0.255 of exact exchange, by the film's calculated ε∞, and HISS is a double range-separated hybrid. An even number of electrons was relaxed without spin, and then tested for a lower magnetic state in r²SCAN, but not in the hybrids. \"HSE06, relaxed\" has each structure converged again in HSE06. The search alone was at the k-point (½, ½, ½). A site is named by the metals about its O in the perfect film. A vacancy's site is the O's place that is left over when all O are matched to those by the least movement. The vacancy was relaxed at every O, and again with each near O halfway into it. Further starts came from a learned potential, which relaxed nine hard shakes at every O, and annealed the 16 lowest sites for 16 ps at up to 900 K. The neutral vacancy was relaxed at every O and about the lowest ionised forms, with metals drawn together, but had no anneal of its own, which may raise the level. A neutral form counts only if it keeps its electrons, though one that gives them to the conduction band may lie lower. A minimum or a hop wasn't kept if its atoms that move over 0.5 Å (16 or more, for a neutral form) form a chain across the cell, and so join their own images. A glass can relax for good when it's disturbed. So at low or limiting minima the defect was undone and the film relaxed, and any gain of over 0.05 eV was added back there, and at each minimum that is nearer to that film than to the first. That test can miss a gain, so a low site may still owe some of its depth to one. It can also find a gain that a form hadn't taken, which puts that form too high. A vacancy's O was put back in its own place and in other holes, 24 of them for the lowest sites. Hops between those minima were then tried in rounds, the likeliest to carry the flow first, by nudged elastic bands, and each saddle was converged and relaxed down both sides. It gets the lesser of their gains, and lies no lower than either. A converged elastic band also joins its own ends, at its top, and a low one that failed to was run longer, with twice the images. A band can step over a narrow saddle or a gain, or pass through a minimum or a hop that spans the cell, and so may join its ends too low. A minimum's chain across the cell was counted from the first film. But once the search had ended, up to two refused minima of charge +2 were tested further, if they lay over 0.05 eV under the lowest and had no chain as counted from a film that had relaxed for good. Each was kept if it stayed that low after more tests for a gain, and also after allowing for its change against plain vacancies in a cell four times as large. A gain that those tests found was also added back at any kept minimum that is nearer to its film than to every earlier one. The long-range barrier is the top of the lowest way that was found from a site to its own periodic image, over the cell's lowest site, without the zero-point energy. The diffusivity D is that of one defect in equilibrium on the whole periodic network, as the mean of three axes. The search aims at the lowest way in any direction, so D is often that of one channel, which repeats from cell to cell. Rates are from harmonic transition-state theory with quantum modes and no thermal expansion, times Skodje and Truhlar's tunnelling factor for a parabolic barrier. A prefactor is one saddle's rate divided by exp(−barrier/kT), so it includes the zero-point energy, which the barrier leaves out. Every method's rate has r²SCAN's prefactor, in which any other mode within 15 cm⁻¹ of zero counts as 15. The modes are the whole cell's, at the search's settings. A site's share of the time includes its vibrations' free energy, and a rate from the lowest site counts only for that site's share. Only the sites and saddles that matter most were converged at 540 eV, and have their own hybrids and modes. The rest keep the search's energies, moved as those moved on average, though a hybrid can reorder them by a few tenths of an eV. A linear fit of ours, of the hybrids' energies to interatomic distances, then picked any further minima of charge +2 that a hybrid might put under the lowest, and up to three of those were converged too. One was passed over if it lay in another relaxed film, or if its own or a neighbour's undoing showed a gain in r²SCAN, or by that fit one of over half its depth in a hybrid. No value is the fit's. It also picked saddles to converge, where their assumed heights made a hybrid's way across seem too low or too high. A step's free energy is never taken as lower than that of either end. Where unconverged minima more than halved D in that way, the weightiest were converged too. A missed hop would make D too low, and a missed deeper site too high. A real film also has rarer and deeper sites than one cell, and other defects that trap, so fewer defects should move more slowly there. A formation energy has the Fermi level at the same method's conduction edge, with the atoms at rest, counts O from ½O₂ and H from ½H₂, and has Kumagai and Oba's correction for a charge's images, as the mean over the cell's converged structures at that charge. The level is the Fermi level at which the lowest forms that were found at the two charges tie, wherever they lie in the cell. It's counted from that edge, so one in the gap is negative. D is the vacancy's, as the net flow of O that it carries, and not a tracer's. D at the edge is for the Fermi level at the conduction edge, if the ionised vacancy freely becomes the cell's lowest neutral one, which is assumed not to move. That one's hops would raise it, and a lower neutral form would lower it. It leaves out the charge +1, and the change in vibrations between those two. In, Ga and Zn count as bonded to O within 2.65, 2.35 and 2.5 Å, and to H within 2.45, 2.2 and 2.25. A bond to O is broken or made if it passes that by 0.15 Å on both sides. Each quantity is over those cells that have it. Without the gains that were added back, r²SCAN's mean barrier in the search would be 1.50 eV and not 1.41.", "film's_making": "The film is modelled by 6 cubic, periodic and stoichiometric cells of 168 atoms, with no surface and no hydrogen of their own. A learned potential cooled each from a melt, at 10 K/ps from 1,900 to 700 K, at no pressure. 2 more of this film's cells were dropped for beginning to crystallise. r²SCAN relaxed the cells to zero pressure, though a cube keeps a shear stress of about 1 GPa, and aged them: it put a vacancy (neutral, and +2) or a proton at each O, or a hydride beside each metal atom, relaxed, undid that and relaxed again, and kept any form that was over 0.04 eV lower with no O–O or metal–metal bond. A wider search can still find lower ones. A sputtered or ALD film isn't made so, and its structure may differ.", "known_errors": {"sites": "In six cells of different compositions, r²SCAN's search for the ionised vacancy went on with more starts at every O, about 65% more hops and a longer anneal at 1,000 K, which lowered the lowest site in two, by 0.05 and 0.15 eV (2 and 10% of the long-range barrier). None of those cells was of lowered density. A minimum that is nearer to several relaxed films than to the first takes the greatest of their gains, which may be too much. At the search's own sites every method takes r²SCAN's gain, which the lowest has in about a third of the cells. Some of a site's depth in a hybrid may be a gain of the film's that r²SCAN lacks. The remaining tests were of defects at single sites in such films. Forms in five compositions were relaxed again in cells eight times as large, in r²SCAN at the lower cutoff and with no new search. Some bare vacancies then gave their electrons to the band, and fell by 0.4 to 1.5 eV (30% of r²SCAN's gap or more), so the small cell can hold forms that a film wouldn't. They were all three neutral ones whose filled level lay within 0.3 eV of the conduction edge, three of 13 from there to 0.7, and seven of nine at +1 within 0.6, but none of 13 deeper forms. With electrons kept at the defect, 39 levels moved by 0.05 eV (root mean square; 4% of that gap), and 81 formation energies by 0.06, but 20 others, in which more than five atoms move over 0.5 Å, by 0.18 (15%). At the same structures, 16 r²SCAN levels differed in VASP by 0.04 eV, and 40 formation energies by 0.07 (root mean squares; 3 and 5% of the gap). From each method's conduction edge, 29 levels lay on average 0.57 eV higher in r²SCAN than in the RPA with G₀W₀'s edge, and 0.40 higher in HSE06 (19 and 14% of G₀W₀'s gap). DD-PBE0's and HISS's differed from the RPA's by 2 and 5% of it (root mean squares), though their gaps are 17% wider.", "diffusion": "An ionised vacancy's change fills much of so small a cell, so one cell's figures are rough. In six cells of different compositions, r²SCAN's search went on with more starts at every O, about 65% more hops and a longer anneal at 1,000 K. That found a lower way across in three, by 0.10 to 0.32 eV, and moved the barrier by 0.13 eV (root mean square; 9%) and D at 300 °C by 0.9 of a decade. In 12 cells the lowest site and the two weightiest saddles were converged again in a cell eight times as large, in r²SCAN at the lower cutoff and with no new search. The heights of 19 saddles moved by 0.27 eV (root mean square; 19% of the mean barrier), and by up to 0.8, while 5 didn't converge. None of those cells was of lowered density. A minimum that is nearer to several relaxed films than to the first takes the greatest of their gains, which may be too much. At the search's own sites every method takes r²SCAN's gain, which the lowest has in about a third of the cells. Some of a site's depth in a hybrid may be a gain of the film's that r²SCAN lacks. The remaining tests were of single hops in such films. At the full cutoff and with opposite finite differences, 12 hops' r²SCAN prefactors moved by 0.08 of a decade (root mean square; 20%), but the harmonic approximation itself wasn't tested. At the same structures, 31 r²SCAN barriers differed in VASP by 0.05 eV (root mean square; 6%). Against the RPA at the same structures, 36 barriers of defects with H were on average 12% lower in r²SCAN, and 7 to 8% in HSE06 and DD-PBE0, while HISS's scattered by 12%. For 24 of bare vacancies, the root mean square difference was 5% in HSE06 and DD-PBE0, 10% in r²SCAN and 14% in HISS."}, "lab_check": {"sites": "We found no measured thermodynamic level or formation energy of this defect in an amorphous film, so those and their trends with composition are unchecked. In crystalline ZnO, each method makes the vacancy deep, with no stable +1 charge, as is observed. Its filled level's depth there was 32% (1.0 eV) less than its absorption peak's energy in HSE06, which misses our bar of 0.8 eV, and 9 to 11% less in DD-PBE0 and HISS. With no bar set, 53 neutral vacancies' filled levels in amorphous InGaZnO₄ were compared with the mean optical depths of states in two sorts of transistor, which were put down to vacancies only by comparison with DFT. On average HSE06's were 17 and 31% too shallow, DD-PBE0's 36 and 13% too deep, and HISS's within 15%. HSE06's gap of amorphous InGaZnO₄ is 21% under measured ones, and DD-PBE0's and HISS's are 8 to 9% over.", "diffusion": "We found no measured barrier or rate that is known to be this defect's, so these values are unchecked. Models of films' anneals and transistors' drift that were built on like calculations have missed their tests against measurements."}, "density_g/cm³": 6.31, "cells": 6, "the level (+2/0) between a cell's lowest forms, from the conduction edge, in eV": {"cells": 6, "mean": {"r²SCAN": 0.68, "HSE06": 0.51, "DD-PBE0": 0.19, "HISS": 0.2, "HSE06, relaxed": 0.48}, "standard_deviation": {"r²SCAN": 0.09, "HSE06": 0.11, "DD-PBE0": 0.11, "HISS": 0.17, "HSE06, relaxed": 0.11}, "least": {"r²SCAN": 0.59, "HSE06": 0.34, "DD-PBE0": 0.03, "HISS": -0.04, "HSE06, relaxed": 0.32}, "most": {"r²SCAN": 0.82, "HSE06": 0.64, "DD-PBE0": 0.32, "HISS": 0.37, "HSE06, relaxed": 0.59}, "note": "In 1 of those cells it rests on a trap that is shallow in r²SCAN, and half or more of such forms ionised in a larger cell."}, "a cell's lowest formation energy at charge +2, with the Fermi level at the conduction edge, in eV": {"cells": 6, "mean": {"r²SCAN": 1.33, "HSE06": 1.38, "DD-PBE0": 2.04, "HISS": 2.29, "HSE06, relaxed": 1.45}, "standard_deviation": {"r²SCAN": 0.09, "HSE06": 0.16, "DD-PBE0": 0.17, "HISS": 0.26, "HSE06, relaxed": 0.16}, "least": {"r²SCAN": 1.16}, "most": {"r²SCAN": 1.41, "HSE06": 1.6, "DD-PBE0": 2.27, "HISS": 2.61, "HSE06, relaxed": 1.65}}, "a cell's lowest formation energy at charge 0, with the Fermi level at the conduction edge, in eV": {"cells": 6, "mean": {"r²SCAN": 2.69, "HSE06": 2.41, "DD-PBE0": 2.43, "HISS": 2.69, "HSE06, relaxed": 2.41}, "standard_deviation": {"r²SCAN": 0.17, "HSE06": 0.2, "DD-PBE0": 0.19, "HISS": 0.22, "HSE06, relaxed": 0.19}, "least": {"r²SCAN": 2.52}, "most": {"r²SCAN": 2.92, "HSE06": 2.66, "DD-PBE0": 2.68, "HISS": 3.01, "HSE06, relaxed": 2.67}}, "the long-range barrier at charge +2, in eV": {"cells": 6, "mean": {"r²SCAN": 1.41, "HSE06": 1.46, "DD-PBE0": 1.47, "HISS": 1.65, "HSE06, relaxed": 1.46}, "standard_deviation": {"r²SCAN": 0.2, "HSE06": 0.18, "DD-PBE0": 0.18, "HISS": 0.21, "HSE06, relaxed": 0.18}, "least": {"r²SCAN": 1.15, "HSE06": 1.23, "DD-PBE0": 1.23, "HISS": 1.38, "HSE06, relaxed": 1.23}, "most": {"r²SCAN": 1.66, "HSE06": 1.69, "DD-PBE0": 1.68, "HSE06, relaxed": 1.69}}, "D's activation energy from 100 to 400 °C, in eV": {"cells": 6, "mean": {"r²SCAN": 1.34, "HSE06": 1.42, "DD-PBE0": 1.43, "HISS": 1.59, "HSE06, relaxed": 1.43}, "standard_deviation": {"r²SCAN": 0.27, "HSE06": 0.2, "DD-PBE0": 0.19, "HISS": 0.25, "HSE06, relaxed": 0.2}, "least": {"r²SCAN": 0.99, "DD-PBE0": 1.21, "HISS": 1.28, "HSE06, relaxed": 1.19}, "most": {"r²SCAN": 1.71, "HSE06": 1.72, "DD-PBE0": 1.71, "HSE06, relaxed": 1.73}}, "the formation energy at charge +2 at the top of the lowest way of hops across a cell, with the Fermi level at the conduction edge, in eV": {"cells": 6, "mean": {"r²SCAN": 2.74, "HSE06": 2.84, "DD-PBE0": 3.5, "HISS": 3.93, "HSE06, relaxed": 2.91}, "standard_deviation": {"r²SCAN": 0.22, "HSE06": 0.26, "DD-PBE0": 0.26, "HISS": 0.29, "HSE06, relaxed": 0.26}, "least": {"r²SCAN": 2.51, "HSE06": 2.62, "DD-PBE0": 3.29, "HISS": 3.63, "HSE06, relaxed": 2.67}, "most": {"r²SCAN": 3.07, "HSE06": 3.29, "DD-PBE0": 3.95, "HISS": 4.37, "HSE06, relaxed": 3.33}}, "log10 of D, in cm²/s, at 100 °C": {"cells": 6, "mean": {"r²SCAN": -19.7, "HSE06": -20.4, "DD-PBE0": -20.5, "HISS": -22.3, "HSE06, relaxed": -20.4}, "standard_deviation": {"r²SCAN": 3.3, "HSE06": 2.5, "DD-PBE0": 2.4, "HSE06, relaxed": 2.5}}, "log10 of D, in cm²/s, at 200 °C": {"cells": 6, "mean": {"r²SCAN": -15.9, "HSE06": -16.2, "DD-PBE0": -16.3, "HISS": -17.8, "HSE06, relaxed": -16.2}, "standard_deviation": {"r²SCAN": 2.5, "HSE06": 2.0, "DD-PBE0": 2.0, "HISS": 1.6, "HSE06, relaxed": 2.1}}, "log10 of D, in cm²/s, at 300 °C": {"cells": 6, "mean": {"r²SCAN": -13.4, "HSE06": -13.6, "DD-PBE0": -13.7, "HSE06, relaxed": -13.6}, "standard_deviation": {"r²SCAN": 2.0, "HSE06": 1.7, "DD-PBE0": 1.7, "HISS": 1.3, "HSE06, relaxed": 1.7}}, "log10 of D, in cm²/s, at 400 °C": {"cells": 6, "mean": {"r²SCAN": -11.6, "HSE06": -11.8, "DD-PBE0": -11.8, "HISS": -12.8, "HSE06, relaxed": -11.7}, "standard_deviation": {"r²SCAN": 1.7, "HSE06": 1.5, "DD-PBE0": 1.4, "HISS": 1.1, "HSE06, relaxed": 1.5}}, "log10 of D at the edge, in cm²/s, at 100 °C": {"cells": 6, "mean": {"r²SCAN": -19.7, "HSE06": -20.4, "DD-PBE0": -20.5, "HISS": -22.4, "HSE06, relaxed": -20.4}, "standard_deviation": {"r²SCAN": 3.3, "HSE06": 2.5, "DD-PBE0": 2.4, "HISS": 2.1, "HSE06, relaxed": 2.5}}, "log10 of D at the edge, in cm²/s, at 200 °C": {"cells": 6, "mean": {"r²SCAN": -15.9, "HSE06": -16.2, "DD-PBE0": -16.3, "HISS": -17.9, "HSE06, relaxed": -16.2}, "standard_deviation": {"r²SCAN": 2.5, "HSE06": 2.0, "DD-PBE0": 2.0, "HISS": 1.6, "HSE06, relaxed": 2.1}}, "log10 of D at the edge, in cm²/s, at 300 °C": {"cells": 6, "mean": {"r²SCAN": -13.4, "HSE06": -13.6, "DD-PBE0": -13.7, "HISS": -14.9, "HSE06, relaxed": -13.6}, "standard_deviation": {"r²SCAN": 2.0, "HSE06": 1.7, "DD-PBE0": 1.7, "HISS": 1.3, "HSE06, relaxed": 1.7}}, "log10 of D at the edge, in cm²/s, at 400 °C": {"cells": 6, "mean": {"r²SCAN": -11.6, "HSE06": -11.8, "DD-PBE0": -11.8, "HISS": -12.8, "HSE06, relaxed": -11.7}, "standard_deviation": {"r²SCAN": 1.7, "HSE06": 1.5, "DD-PBE0": 1.4, "HISS": 1.1, "HSE06, relaxed": 1.5}}, "r²SCAN's_energy_at_charge_+2_after_a_plain_relaxation,_over_its_cell's_mean,_by_the_metals_about_the_O_eV": {"In2Zn": "-0.27, with a standard deviation of 0.74 over 30 sites", "In3": "-0.17, with a standard deviation of 0.54 over 45 sites", "In4": "-0.09, with a standard deviation of 0.69 over 62 sites", "InZn3": "-0.07, with a standard deviation of 0.61 over 22 sites", "In3Zn": "-0.07, with a standard deviation of 0.54 over 122 sites", "In2Zn2": "-0.01, with a standard deviation of 0.65 over 94 sites", "InGaZn2": "0.07, with a standard deviation of 0.69 over 28 sites", "In2GaZn": "0.09, with a standard deviation of 0.81 over 37 sites", "InGaZn": "0.10, with a standard deviation of 0.74 over 28 sites", "In3Ga": "0.13, with a standard deviation of 0.61 over 21 sites", "In2Ga": "0.17, with a standard deviation of 0.84 over 33 sites", "GaZn2": "0.45, with a standard deviation of 0.95 over 13 sites", "InGa2": "0.54, with a standard deviation of 0.58 over 9 sites"}}